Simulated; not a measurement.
{"formula": "YCo4Ga", "space_group": "P6/mmm", "property": "orbital make-up of the electronic states", "method": {"name": "r²SCAN, with Löwdin's projections of the states", "program": "our DFT code", "known_error": "In our tests on 61 crystals, our DFT code and VASP agreed within 0.05 eV on a centre and 1 point on a share nine times in ten, but another choice of orbitals often changes a share by 10 to 60% of itself, and typically moves a centre by 0.1 eV, or by 0.3 for an early metal's d and 0.7 for a metal's p."}, "notes": ["Our DFT code projects the states on free atoms' orbitals, made orthogonal by Löwdin's method, and our own script averages over energy, so counts and shares are approximate.", "A shell's centre is the mean energy of the middle 80% of its filled states, over all its element's atoms, and its marks are the means around their 10% and 90% points. Its count includes its share of the bonds, so a formally empty shell has one too.", "Energies are from the Fermi level, and states are counted down to −12 eV, or −17 for Y 4d, Ga 4s and Ga 4p. A shell may have gaps between its marks, so its centre is a mean and needn't be a level. Weight in a distant band can pull a mark far out, and the centre too.", "Densities of states are of both spins, and are converged to about 5%, except beside narrow peaks and in dips. Those at the Fermi level are averaged over about 0.1 eV, so beside a steep edge they take in its tail.", "The rest of the states lies in shells that aren't named, such as most elements' outer s, or in no orbital, as between the atoms. Most metals' empty p shells aren't projected on, so their neighbours' counts and shares take in part of that weight.", "The d shell of Y is wide enough to take in part of the neighbours' states, so its weight in the filled states and at the Fermi level can be too high.", "The remaining notes are on the crystal's structure and ground state.", "r²SCAN puts the magnetic metals Cr, Fe and Co too low in energy beside many of their compounds, so one that has been made can seem unstable, most of all where that element is among its competing phases.", "r²SCAN can give a metal moments that are too large, or that the real one lacks, and can choose the wrong order."], "values": {"filled_shells": {"Y 4d": {"electrons_per_atom": 2.3, "centre_eV": -2.66, "lower_mark_eV": -6.0, "upper_mark_eV": -0.5}, "Co 3d": {"electrons_per_atom": 7.8, "centre_eV": -2.65, "lower_mark_eV": -4.4, "upper_mark_eV": -0.9}, "Ga 4s": {"electrons_per_atom": 1.3, "centre_eV": -7.32, "lower_mark_eV": -9.0, "upper_mark_eV": -3.1}, "Ga 4p": {"electrons_per_atom": 2.7, "centre_eV": -3.31, "lower_mark_eV": -6.0, "upper_mark_eV": -0.8}}, "states_at_the_fermi_level_per_eV_per_atom": 0.69, "mean_states_per_eV_per_atom_in_ranges_from_the_fermi_level": {"−1.5 to 0 eV": 0.8, "−0.3 to 0 eV": 0.73, "0 to 0.3 eV": 0.78, "0 to 1.5 eV": 0.95}, "shares_at_the_fermi_level_percent": {"Co 3d": 70, "Y 4d": 10, "Ga 4p": 9, "Ga 4s": 1, "the rest": 10}, "states_at_the_fermi_level_per_eV_per_atom_of_its_element": {"Y 4d": 0.42, "Co 3d": 0.72, "Ga 4s": 0.036, "Ga 4p": 0.39}}, "structure": {"cell": {"a": 8.658, "c": 3.973}, "sites": [["Y", "1a", 0, 0, 0], ["Y", "2c", "1/3", "2/3", 0], ["Co", "6j", 0.3177, 0, 0], ["Co", "6m", 0.1635, 0.327, 0.5], ["Ga", "3g", 0.5, 0, 0.5]], "relaxed_in": "r²SCAN", "starting_structure": "a guess, made by putting other elements into another crystal's structure, and relaxing or resizing it with learned potentials"}, "ground_state": {"method": "r²SCAN", "program": "our DFT code", "energy_above_hull_meV_per_atom": 23, "magnetic_order": "antiferromagnetic"}, "notes_on_the_results": {"notes": ["Within 1.5 eV of the Fermi level the density of states, per eV and atom and averaged over about 0.1 eV, is highest (1.37) at +0.95 eV. It stays above half of that from −0.53 to +1.38 eV. Within 1.5 eV of the Fermi level it is lowest (0.61) at −0.60 eV."]}, "run_times": {"this_property": ["Our DFT code, r²SCAN single point with density of states (36 atoms, 108 k-points, 680-point k-mesh for the density of states, spin-polarised): 5.5 min on 16 vCPUs (AMD EPYC)."]}}